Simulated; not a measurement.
{"formula": "NiGaGe", "space_group": "F-43m", "property": "surface energy and work function", "of": {"face": "(1 1 1)", "terminations": ["Ga, with Ni at 0.81 Å beneath it as cut", "Ge, with Ni at 0.81 Å beneath it as cut"]}, "method": {"name": "r²SCAN on a slab", "program": "dft", "known_error": "In our r²SCAN tests, work functions were 0.2 eV too low on average and up to 0.7 (37 faces of 16 crystals), and five elements' mean surface energies within 21% of measurement; compounds' are untested."}, "notes": ["The slab has no spin, so any moment that Ni would take up at the face is left out.", "The surface stress is rough: in our test on one face of a metal, it went from 0.8 to 1.9 N/m with the mesh and the thickness.", "The cut breaks 21.9 Ga–Ge (2.81 Å), 7.3 Ni–Ga (2.44 Å) and 7.3 Ni–Ge (2.44 Å) bonds per nm², for the two new faces together.", "The slab's two sides differ, so its energy and stress are their means, and any pair of numbers is in the order of the terminations.", "The slab is bare and stoichiometric. A learned potential (PET-OMat) chose its cut and starting positions, from which r²SCAN relaxed it, with its middle held. A reconstruction may have been missed, and no other thickness was tried."], "values": {"mean_surface_energy_J_per_m2": 1.1, "work_function_eV": [4.56, 4.89], "mean_tensile_surface_stress_averaged_over_directions_N_per_m": 1.0, "outer_atoms_move_out_from_slab_middle_A": [{"Ga": -0.07}, {"Ge": -0.07}]}, "structure": {"cell": {"a": 5.624}, "sites": [["Ni", "4a", 0, 0, 0], ["Ga", "4c", 0.25, 0.25, 0.25], ["Ge", "4d", 0.75, 0.75, 0.75]], "relaxed_in": "r²SCAN", "starting_structure": "a calculated one from the Open Quantum Materials Database", "slab": {"atoms": 15, "thickness_A": 16.2, "surface_cell": {"a": 3.98, "b": 3.98, "gamma": 120.0}}}, "ground_state": {"method": "r²SCAN", "program": "dft", "energy_above_hull_meV_per_atom": 30, "magnetic_order": "none"}, "run_times": {"this_property": ["The learned potential PET-OMat, first guess at the structure, which DFT may not use (3 atoms): 7 s on 4 vCPUs (Intel Xeon).", "The learned potential PET-OMat, screening and relaxations of candidate slabs, 3 runs (at most 112 atoms): from 25 s (1 face) to 1.8 min (7 faces) on 16 vCPUs (AMD EPYC), summing to 2.7 min.", "r²SCAN relaxation in a fixed cell, 3 runs (cell with vacuum): from 61 s (15 atoms, 100 k-points, 5 steps) to 86 s (36 atoms, 49 k-points, 4 steps) on 4 vCPUs, summing to 3.7 min.", "r²SCAN relaxation in a fixed cell, 2 runs (cell with vacuum, 4 steps): 44 s (18 atoms, 100 k-points) and 92 s (48 atoms, 40 k-points) on 16 vCPUs (Intel Xeon).", "r²SCAN single point, 7 runs: from 18 s (3 atoms, 3,920 k-points) to 2.2 min (36 atoms, 100 k-points, cell with vacuum) on 4 vCPUs, summing to 8.5 min.", "r²SCAN single point, 3 runs: from 37 s (6 atoms, 2,310 k-points) to 3.0 min (48 atoms, 70 k-points, cell with vacuum) on 16 vCPUs (Intel Xeon), summing to 4.2 min.", "Together these used 3.3 vCPU-hours.", "These runs were for 5 cuts of its faces together."]}}